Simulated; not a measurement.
{"formula": "BaSrS2", "space_group": "R3m", "property": "band gap", "method": {"name": "HSE06, without phonons or spin–orbit coupling, but for the values that name the coupling", "program": "dft", "known_error": "In our tests on 150 semiconductors to which it gave 1 to 4 eV, HSE06 missed the measured gap by 0.3 eV on average, and was up to about 1 eV too narrow in ionic ones."}, "notes": ["Coordinates of k are in the reciprocal axes of the conventional cell."], "caution": "The crystal's structure or ground state is in some doubt; see the notes after the results.", "values": {"band_gap_eV": 3.32, "gap_type": "indirect", "valence_top_at": "Γ", "conduction_bottom_at": "zone-boundary point k = (0, 0.5, 1)", "least_direct_gap_eV": 3.74, "least_direct_gap_at": "zone-boundary point k = (0, 0.5, 1)", "band_gap_with_spin_orbit_eV": 3.31}, "structure": {"cell": {"a": 4.28, "c": 22.439}, "sites": [["Ba", "3a", 0, 0, 0], ["Sr", "3a", 0, 0, 0.169], ["S", "3a", 0, 0, 0.5796], ["S", "3a", 0, 0, 0.7566]], "relaxed_in": "r²SCAN+rVV10", "starting_structure": "a calculated one from the Alexandria database"}, "ground_state": {"method": "r²SCAN+rVV10", "program": "dft", "energy_above_hull_meV_per_atom": 85, "band_gap_eV": 2.7, "magnetic_order": "none"}, "notes_on_the_results": {"notes": ["The gap with spin–orbit coupling is HSE06's, less the 0.01 eV that the coupling takes from the gap in r²SCAN on this structure.", "The remaining notes are on the crystal's structure and ground state.", "Another structure of this formula, one from Alexandria in space group R-3m, lies 72 meV per atom below the crystal."]}, "run_times": {"this_property": ["HSE06 single point with band energies (4 atoms, 81 k-points, bands at 3 k-points): 12 s on 16 vCPUs (Intel Xeon).", "r²SCAN single point, 2 runs (4 atoms): 4 s (81 k-points) and 8 s (392 k-points) on 4 vCPUs (Intel Xeon).", "r²SCAN single point with band energies, 2 runs (4 atoms, 81 k-points): 5 s (bands at 8 k-points) and 8 s (bands at 68 k-points) on 4 vCPUs (Intel Xeon).", "r²SCAN+SOC single point with band energies (4 atoms, 81 k-points, with a search for the band edges over many further k-points): 9 s on 16 vCPUs (AMD EPYC).", "Together these used 7.3 vCPU-minutes.", "Of these, the runs added for a study of the band edges with spin–orbit coupling (methods run: r²SCAN, r²SCAN+SOC) used 4.1 vCPU-minutes.", "A calculation may also rest on runs that weren't added for it."]}}